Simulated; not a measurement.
{"material": "amorphous TeO₂", "defect": "interstitial F", "method": "These results are calculated by density functional theory, in the hybrid HSE06 unless a key names another functional. The film is modelled by 6 periodic cells, with no surface, which were chosen from 8 for a low energy and a wide gap. First the learned potential PET-MAD-S 1.6 quenched them from the melt at about 50 K/ps, with springs to keep hot anions from pairing. r²SCAN then aged each by keeping whichever of over 100 local disturbances lowered it, and r²SCAN+rVV10 relaxed it to zero stress. Plain r²SCAN then relaxed its atoms once more. Each site is a random hollow of a cell. The film only relaxes about the defect, and isn't melted or annealed with it, so an impurity that was there during growth may be bonded otherwise. The search can move the defect by a bond or more, and to another place at each charge. Our plane-wave PAW DFT code relaxed each charge at fixed volume and spin, first in r²SCAN (500 eV) from distorted starts and from the neighbouring charges' structures, and then in HSE06 (450 eV) from the best of those, at Γ. Spin–orbit coupling and zero-point motion are left out. Charged cells have Kumagai and Oba's correction, and vertical levels that of Gake et al., both in our own code, with the film's dielectric constants from perturbation theory in r²SCAN, at Γ in one to three of its cells.", "known_error": "In our tests, mostly on vacancies, H and main-group guests in oxides and nitrides, a site's thermodynamic level in HSE06 moved by 0.05 eV in VASP at the same structures (root mean square), by 0.2 in a cell four times as large, and by 0.2 with 60% more starts, which moved a mean of six sites by 0.1. Most hardly moved, and a few by 1 eV or more. Those starts moved HSE06's vertical levels by 0.4 eV, and formation energies in both HSE06 and r²SCAN by 0.2, apart from two sites in Si₃N₄. Where we compared them, HSE06's gaps of such cells lay from about 1.5 eV under measured ones (SiO₂ and AlN) to about 1 over (Nb₂O₅), so whether a level near an edge is in a real film's gap isn't settled.", "check_against_measurements": "In HSE06, eleven vertical levels in amorphous oxides were 0.9 eV from measured absorption, photoemission and detrapping energies (root mean square), which misses our bar of 0.6, though an absorption also has the attraction that these leave out. The error in a change was 1.2 eV, against 2.1 for predicting none. HSE06's thermodynamic levels in two silicate glasses failed against redox potentials in melts: under 80% of pairs were in order, and changes were worse than predicting none. A melt compensates each charge and these cells don't, and the errors follow the defect's charge, by about 1 eV for each unit.", "definitions": "A level is the Fermi level at which two relaxed charges are equal in energy, whatever barrier lies between them. A vertical level keeps the atoms of its first charge, and has no attraction between electron and hole. Each method's edges are its own highest filled and lowest empty levels of the same cell with nothing added. They can be tail states, and they and the film's own traps can lie on the miscoordinated atoms that a fast quench leaves. U is the level at which a charge gains an electron less that at which it loses one. It is given only at sites where every carrier is on or beside the defect, so its mean needn't be the difference of the mean levels. A carrier counts as spread if under about half of it lies in a sphere of 15 atoms' volume. So small a cell can't hold a shallow, hydrogen-like state. A state with no unpaired electron is spin-restricted. Each method has its own state of each charge, which is the lowest that it found, except that one with a spread carrier has to be 0.7 eV lower to count, and one with a carrier trapped elsewhere 0.5 eV. Charges that weren't tried can be lower, as the film itself can trap further carriers. A bond is any contact within 0.45 Å of the covalent radii's sum that no third atom bridges at over 80°. Formation energies have the Fermi level at the method's own valence edge, and exchange atoms with F₂ molecules. They leave out what the glass itself gained, where undoing the defect shows a gain. An atom's spin or share is that in its Voronoi cell.", "charges_tried": ["0", "−1"], "site": "2 of 6", "place_angstrom": [3.66, 9.98, 10.38], "the_host_cells_atoms_by_number_of_bonds_in_r2scan": {"O": {"1": 3, "2": 61, "3": 4}, "Te": {"3": 4, "4": 23, "5": 7}}, "structure_before_relaxing_made_from_the_r2scan_host": {"lattice_angstrom": [[11.875, -0.274, -0.096], [-0.276, 11.321, -0.369], [-0.094, -0.368, 12.148]], "positions_angstrom": {"O1": [9.17, 8.44, 3.34], "O2": [10.8, 4.76, 4.4], "O3": [7.98, 9.29, 10.76], "O4": [1.72, 1.35, 4.71], "O5": [10.44, 8.82, 9.7], "O6": [8.08, 7.05, 5.63], "O7": [1.74, 7.91, 6.35], "O8": [5.51, 1.97, 8.51], "O9": [10.52, 5.66, -0.03], "O10": [5.07, 6.72, 0.19], "O11": [6.28, 2.93, 11.0], "O12": [9.37, 10.06, 1.0], "O13": [4.17, 10.46, 2.33], "O14": [7.7, 7.61, 0.22], "O15": [1.58, 10.62, 2.7], "O16": [9.9, 0.14, 11.17], "O17": [0.99, 3.22, 6.39], "O18": [2.23, 3.52, 2.5], "O19": [8.88, -0.44, 8.78], "O20": [7.36, 4.9, 0.74], "O21": [0.76, 5.77, 2.8], "O22": [0.25, 9.66, 0.37], "O23": [8.53, 2.53, 0.25], "O24": [11.3, 3.49, 1.81], "O25": [9.16, 2.51, 4.29], "O26": [6.37, 0.88, 1.3], "O27": [0.35, 1.1, 0.58], "O28": [8.55, 2.21, 9.59], "O29": [0.3, 5.45, 7.47], "O30": [3.61, 11.14, 4.86], "O31": [8.28, 4.85, 3.25], "O32": [1.96, 0.86, 10.49], "O33": [6.3, 7.31, 8.41], "O34": [2.4, 10.84, -0.3], "O35": [9.06, -0.07, 3.71], "O36": [6.24, 4.85, 7.01], "O37": [5.52, 9.55, 0.29], "O38": [9.56, 2.47, 6.93], "O39": [11.2, 7.95, 7.11], "O40": [9.17, 9.71, 5.78], "O41": [3.91, 3.78, 5.82], "O42": [6.52, 9.47, 6.56], "O43": [0.54, 4.77, 10.27], "O44": [11.07, 10.39, 7.67], "O45": [6.29, 0.84, 3.87], "O46": [3.74, 2.68, 10.6], "O47": [1.04, 10.4, 5.82], "O48": [3.45, 1.93, 0.84], "O49": [1.85, 7.15, 0.04], "O50": [6.03, 10.06, 9.38], "O51": [10.93, 2.6, 11.46], "O52": [3.94, 6.44, 6.24], "O53": [4.9, 3.08, 2.72], "O54": [6.54, 3.3, 4.79], "O55": [8.67, 6.76, 9.83], "O56": [5.05, 7.75, 4.2], "O57": [4.21, 10.77, 7.48], "O58": [4.13, 5.55, 2.65], "O59": [2.5, 7.72, 3.89], "O60": [6.91, 4.81, 9.49], "O61": [3.84, 7.98, 10.49], "O62": [1.45, 7.14, 9.38], "O63": [10.05, 4.32, 8.85], "O64": [6.67, 6.88, 2.59], "O65": [2.94, 1.52, 7.27], "O66": [0.37, 8.28, 2.51], "O67": [1.61, 5.4, 5.06], "O68": [11.09, 0.78, 5.24], "Te69": [2.08, 4.7, 6.76], "Te70": [0.09, 4.82, 0.13], "Te71": [6.03, 10.66, 1.96], "Te72": [0.67, 7.16, 4.13], "Te73": [8.23, 6.32, 1.64], "Te74": [4.78, 7.26, 2.29], "Te75": [3.58, 8.12, 5.48], "Te76": [1.05, 1.15, 6.46], "Te77": [11.56, 5.77, 9.03], "Te78": [0.85, 9.36, 7.4], "Te79": [3.68, 0.81, 11.28], "Te80": [3.72, 3.85, 1.44], "Te81": [10.1, 9.98, 2.67], "Te82": [9.26, 0.92, 5.47], "Te83": [10.19, 2.45, 8.7], "Te84": [7.76, 8.7, 4.92], "Te85": [10.34, 1.6, 0.57], "Te86": [5.13, 3.48, 9.51], "Te87": [4.66, 0.97, 6.77], "Te88": [5.34, 4.9, 5.34], "Te89": [9.64, 9.16, 7.8], "Te90": [7.59, 5.99, 8.17], "Te91": [9.02, 4.38, 4.88], "Te92": [9.47, 8.36, -1.06], "Te93": [6.72, 2.46, 2.99], "Te94": [8.04, -0.22, 10.44], "Te95": [0.83, -0.55, 11.47], "Te96": [0.47, 3.98, 3.51], "Te97": [8.08, 3.63, 11.23], "Te98": [1.73, 9.13, 1.4], "Te99": [5.32, 9.12, 7.94], "Te100": [5.81, 7.73, 11.31], "Te101": [2.72, 6.45, 10.64], "Te102": [3.21, 0.54, 3.6], "F103": [3.66, 9.98, 10.38]}}, "gap_in_hse06_ev": 3.9, "gap_in_r2scan_ev": 3.06, "levels": [{"charges": "0/−1", "above_valence_edge_in_hse06_ev": 0.81, "below_conduction_edge_in_hse06_ev": 3.09, "above_valence_edge_in_r2scan_ev": 0.37, "notes_on_hse06": ["Here the spin changes on the atoms beside the F, and hardly on the F itself."]}], "vertical_levels": [{"from_charge": "0", "to_charge": "−1", "above_valence_edge_in_hse06_ev": 2.09, "below_conduction_edge_in_hse06_ev": 1.81}], "states_in_hse06": [{"charge": "0", "unpaired_electrons": 1, "carriers": "on or beside the defect", "lowest_of_the_charges_tried_at_fermi_levels": "below 0.81 eV", "formation_energy_in_hse06_ev": -1.13, "formation_energy_in_r2scan_ev": -1.4, "bonds_of_the_added_F": "Te at 2.00 Å", "atoms_with_most_spin": [{"atom": "Te99", "spin": 0.26, "from_the_added_atom_angstrom": 2.0, "bonds": "O at 1.82, O at 1.90, O at 1.98, F at 2.00, O at 2.07, Te at 3.13 Å"}, {"atom": "O42", "spin": 0.17, "from_the_added_atom_angstrom": 3.9, "bonds": "Te at 1.90, Te at 2.19 Å"}, {"atom": "F103", "spin": 0.13}, {"atom": "O33", "spin": 0.11, "from_the_added_atom_angstrom": 3.0, "bonds": "Te at 1.92, Te at 2.07 Å"}], "unpaired_electrons_tried_in_either_method": [1], "starts": {"HSE06": 1, "r²SCAN": 21}, "largest_force_ev_per_angstrom": 0.023, "relaxed_positions_of_atoms_that_moved_over_0.15_angstrom": {"O1": [9.27, 8.53, 3.13], "O3": [7.92, 9.44, 10.84], "O4": [1.87, 1.35, 4.83], "O6": [8.64, 6.79, 5.23], "O9": [10.36, 5.6, 0.05], "O12": [9.46, 10.22, 0.91], "O17": [1.24, 3.12, 6.73], "O33": [5.76, 7.28, 8.54], "O35": [9.19, 0.0, 3.67], "O39": [11.34, 7.89, 7.24], "O40": [9.45, 9.53, 5.67], "O42": [7.19, 8.61, 6.81], "O43": [0.43, 4.86, 10.36], "O49": [1.72, 7.16, 0.12], "O50": [6.09, 10.0, 9.22], "O55": [8.42, 7.0, 9.75], "O57": [5.53, 10.86, 6.68], "O60": [6.78, 4.91, 9.46], "O61": [3.71, 7.98, 10.72], "O65": [3.12, 0.97, 7.39], "O68": [11.21, 0.89, 5.27], "Te76": [1.2, 1.03, 6.53], "Te81": [10.19, 10.09, 2.57], "Te82": [9.38, 1.01, 5.42], "Te84": [8.11, 8.51, 4.82], "Te87": [4.79, 1.05, 6.55], "Te90": [7.3, 6.18, 8.21], "Te92": [9.33, 8.46, -1.07], "Te99": [5.59, 9.15, 7.69], "F103": [3.68, 9.38, 8.24]}}, {"charge": "−1", "unpaired_electrons": 0, "lowest_of_the_charges_tried_at_fermi_levels": "above 0.81 eV", "formation_energy_in_hse06_ev": -0.32, "formation_energy_in_r2scan_ev": -1.04, "correction_included_in_hse06_ev": -0.02, "bonds_of_the_added_F": "Te at 2.09 Å", "unpaired_electrons_tried_in_either_method": [0], "starts": {"HSE06": 1, "r²SCAN": 16}, "largest_force_ev_per_angstrom": 0.04, "relaxed_positions_of_atoms_that_moved_over_0.15_angstrom": {"O1": [8.97, 8.55, 3.18], "O6": [8.29, 6.84, 5.33], "O8": [5.66, 1.96, 8.31], "O12": [9.41, 10.32, 1.01], "O17": [1.19, 3.15, 6.61], "O28": [8.69, 2.11, 9.59], "O33": [5.74, 6.85, 8.86], "O34": [2.32, 10.71, -0.18], "O36": [6.17, 4.89, 6.85], "O40": [9.21, 9.55, 5.77], "O42": [6.8, 8.59, 6.86], "O46": [3.86, 2.48, 10.41], "O55": [8.48, 6.79, 9.84], "O57": [5.45, 10.88, 6.69], "O58": [4.02, 5.58, 2.52], "O60": [7.08, 4.48, 9.2], "O64": [6.58, 6.72, 2.52], "O65": [3.12, 1.21, 7.3], "Te76": [1.2, 1.08, 6.54], "Te84": [7.75, 8.56, 5.02], "Te86": [5.27, 3.41, 9.4], "Te87": [4.81, 1.14, 6.51], "Te90": [7.25, 6.08, 8.19], "Te99": [5.25, 9.33, 7.85], "Te100": [5.73, 7.83, 11.24], "F103": [3.6, 10.4, 8.57]}}]}